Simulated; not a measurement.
{"formula": "PdSe2", "space_group": "Pa-3", "property": "relaxed structure and ground state", "method": {"name": "vdW-DF3-opt2", "program": "VASP 6.6.1", "in_general": "The crystal is relaxed with density functional theory in VASP, a plane-wave PAW code, using vdW-DF3-opt2, a nonlocal van der Waals functional, with spin. DFT starts from a learned potential's guess (PET-MAD or PET-OMat) where that lies near the starting structure, and from the starting structure too where the guess goes far. A few collinear magnetic orders are tried wherever a moment survives, and the relaxation keeps the starting symmetry unless such an order lowers it. All this is at 0 K, for perfectly ordered crystals, without zero-point energy, spin–orbit coupling or a Hubbard U. VASP gives the energies, forces and stresses, and our own optimiser moves the atoms and the cell, with the stress corrected for the finite cutoff."}, "structure": {"cell": {"a": 6.216}, "sites": [["Pd", "4a", 0, 0, 0], ["Se", "8c", 0.3854, 0.3854, 0.3854]], "relaxed_in": "vdW-DF3-opt2", "starting_structure": "a measured one from the Crystallography Open Database", "before_relaxation": {"space_group": "Pbca", "cell": {"a": 5.72, "b": 5.8, "c": 7.67}, "sites": [["Pd", "4a", 0, 0, 0], ["Se", "8c", 0.11, 0.12, 0.41]]}}, "values": {"volume_Å3_per_atom": 20.02, "density_g_per_cm3": 7.31, "formation_energy_eV_per_atom": -0.278, "band_gap_eV": 0.0, "magnetic_order": "none"}, "measured": ["The calculation began from the structure of COD 1539273 (Naturwissenschaften 44, 229, 1957)."], "notes_on_the_results": {"notes": ["Relaxed PdSe₂: space group Pa-3, 12 atoms in the primitive cell, 20.02 Å³ per atom, 7.31 g/cm³", "The crystal began in space group Pbca with 12 atoms in the primitive cell, and ended within 0.03 Å of this higher symmetry.", "Neighbours: Pd has 6 Se at 2.60 Å [PdSe₆ octahedron, angles 86 to 94°]. Se has 1 Se at 2.47 Å and 3 Pd at 2.60 Å.", "The strongest bonds, judged by their lengths, began as layers and now form a three-dimensional network. A bond that joins them, Pd–Se, has shortened from 3.28 to 2.60 Å.", "DFT ends in this structure from a learned potential's guess, which lay near the starting structure.", "Formation energy: −0.278 eV per atom, from fcc Pd (space group Fm-3m, ferromagnetic in vdW-DF3-opt2, unlike the real metal) and trigonal Se (space group P3_121).", "Magnetism: no moments. No lower state came from starting with parallel spins.", "Band gap (vdW-DF3-opt2): none, so it is a metal. The density of states at the Fermi level, averaged over about 0.1 eV, is 0.57 per eV per atom."]}, "run_times": {"this_calculation": ["VASP, vdW-DF3-opt2 single point, 3 runs (12 atoms, light settings): from 47 s (96 k-points) to 2.0 min (96 k-points, spin-polarised) on 16 vCPUs (AMD EPYC), summing to 3.7 min.", "The learned potential PET-OMat, finite-difference Hessian to precondition DFT's relaxation, 3 runs (12 atoms): 9 to 10 s each on 4 vCPUs (AMD EPYC), summing to 29 s.", "VASP, vdW-DF3-opt2 relaxation, 3 runs (12 atoms): from 4.1 min (200 k-points, 3 steps) to 13 min (36 k-points, 19 steps) on 16 vCPUs, summing to 21 min.", "VASP, vdW-DF3-opt2 single point with band energies (12 atoms, 200 k-points, bands at 91 k-points): 3.8 min on 16 vCPUs (AMD EPYC).", "Together these used 7.7 vCPU-hours."]}}